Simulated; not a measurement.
{"formula": "MgAg2In", "space_group": "P6_3/mmc", "property": "optical response and colour of a metal", "method": {"name": "r²SCAN", "program": "dft", "known_error": "In our tests on 21 metals, its reflectance near 633 nm missed the measured one by 4 percentage points in the median, but by 19 to 28 in copper, TiN and AuAl₂, and in an earlier test by 38 in VN."}, "notes": ["The spectrum is that of independent particles, without local fields or spin–orbit coupling. The free electrons' damping isn't calculated, but taken as 0.1 eV. The transitions between bands are smeared by 0.1 eV, and their lifetimes, which would smooth peaks and dips, are left out.", "A reflectance is a flat surface's at normal incidence, and the colour is that of its mirror reflection in daylight. They and ε are means over polarisations. The film is free-standing and has that mean ε, and the sunlight is AM1.5G. The sphere is far smaller than the wavelength, and a value for a range is a mean over photon energy. The dip is the lowest clear local minimum from 390 to 750 nm, and its place is only rough.", "r²SCAN puts the filled d bands of Ag too high, so any transitions from them begin too low, in a true metal by some tenths of an eV.", "The lowest plasmon is taken as the first energy at which ε₁ rises through zero with an ε₂ under 2, or under 5 if that zero is sharp. The strongest peak of energy loss can lie far higher. Over 8 eV ε₁ often grazes zero, so the plasmon can be many eV wide, and another zero could have counted. Its energy hasn't been tested against measurement."], "structure": {"cell": {"a": 4.662, "c": 8.542}, "sites": [["Mg", "2c", "1/3", "2/3", 0.25], ["Ag", "4f", "1/3", "2/3", 0.5883], ["In", "2a", 0, 0, 0]], "relaxed_in": "r²SCAN", "starting_structure": "a calculated one from the Open Quantum Materials Database"}, "values": {"unscreened_plasma_energy_of_free_electrons_eV": 6.95, "least_unscreened_plasma_energy_over_polarisations_eV": 5.38, "polarisation_of_plasmon_and_onset": "across c", "lowest_plasmon_eV": 9.63, "interband_onset_eV": null, "reflectance_percent": {"450 nm": 70, "550 nm": 65, "633 nm": 67, "650 nm": 65}, "permittivity_at_633_nm": {"ε1": -12, "ε2": 29}, "dip_in_reflectance": {"wavelength_nm": 700, "reflectance_percent": 62}, "interband_ε2": {"0.5 eV": 50, "0.75 eV": 17, "1 eV": 12, "1.25 eV": 11, "1.5 eV": 18, "2 eV": 26, "3 eV": 10, "5 eV": 2.3}, "plasmonic_quality_−ε1/ε2_at_633_nm": 0.4, "colour_CIELAB": {"L*": 85, "a*": 4, "b*": -3, "C*": 5}, "sunlight_absorbed_by_an_opaque_piece_percent": 28, "daylight_through_a_10_nm_film_percent": 20, "width_of_hyperbolic_range_eV": 0.0, "absorption_of_a_small_sphere_in_water_um2_per_um3": {"400 to 700 nm": 12, "700 to 1350 nm": 4.7}, "mean_interband_ε2_from_800_to_2500_nm": 17}, "ground_state": {"method": "r²SCAN", "program": "dft", "energy_above_hull_meV_per_atom": 27, "magnetic_order": "none"}, "notes_on_the_results": {"notes": ["The free electrons' plasma energy is 6.95 eV (7.6 across c and 5.4 along c). The plasmon is given for light polarised across c, where the crystal conducts best. With the transitions between bands, the lowest plasmon lies at 9.63 eV, where that polarisation's ε₁ rises through zero and ε₂, with the free electrons' part, is 1.3. By axis, the lowest plasmons are: none under 8 eV across c and 7.63 eV (a zero at 1.09 eV is too damped) along c.", "Up to 8 eV, the mean ε₂ of the transitions between bands has a local peak of 29 at 1.9 eV. For light polarised across c, the ε₂ of the transitions between bands is already over 1 at 0.3 eV, the lowest energy that is looked at, so no onset is given. A clear window, in which it stays under 1 just above the plasmon, is looked for only where the plasmon lies under 5 eV.", "At 633 nm, depending on the polarisation, it reflects 64% across c and 72% along c, a contrast of 7 points by the unrounded values.", "The absorption of a small sphere of it in water has no strong, clear peak between 0.5 and 5 eV, but rises to 220 μm² per μm³ by 5 eV. The sphere's plasmon needs ε₁ near −3.5 and a small ε₂.", "From 1.09 eV to 1.82 eV, ε₁ is negative for one polarisation and positive for another, and that is the widest of several such stretches. But to count as hyperbolic it has to be larger in size than ε₂ in both, and no such range is 0.05 eV wide. Within that stretch it comes nearest at 1.36 eV, where ε is −23 + 12i across c and 17 + 20i along c.", "The remaining notes are on the crystal's structure and ground state.", "The crystal lies 27 meV per atom above another structure of this formula, one from the Materials Project in space group Fm-3m."]}, "run_times": {"this_property": ["r²SCAN single point with independent-particle optics (8 atoms, 500 k-points, 110 bands, k·p interpolation between the k-points): 85 s on 4 vCPUs (Intel Xeon)."]}}